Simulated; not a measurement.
{"series": "F, at the vacancy that N274 leaves in a stack of Si₃N₄ on the polar faces of Al₀.₂₅Ga₀.₇₅N, and in stacks of the same bonding, by the channel's share of Al", "what_changes": "the channel's share of Al", "about": "These values are gathered from the members' own records, and the series may have further members that aren't given here. A pair of members is compared in the methods that have both. The methods disagree on it if two put it in opposite orders, each by more than any stated margin, and it's otherwise too close to tell if one is within that margin. Signs are counted likewise. A percentage is null where the mean size is within the margin. Agreement between methods doesn't show that they're right.", "quantities": [{"quantity": "the binding energy against the free atoms or radicals, in eV, with the Fermi level at mid-gap in the material that each member names", "methods_and_checks": [{"for": ["0%: a vacancy of N, with GaN"], "about": "Plane-wave PAW DFT, with waves that fade out about a cutoff of 510 eV and end at 561, the one k-point (¼, ¼, ¼) and 0.01 eV of Gaussian smearing. The meta-GGA r²SCAN and the screened hybrid HSE06 each relaxed all the atoms, at a fixed lattice. The learned potential PET-MAD proposed the forms. Each defect is in its lowest held charge, and a group such as OH is whole unless a note says otherwise. A layer's band edges are calculated apart, in the same functional on a k-mesh, and lined up by the potential at its inner atoms. They are the bulk material's, and lack a thin layer's confinement, though a monolayer's are those of the lone sheet. A crystal's have r²SCAN's shift from spin–orbit coupling, which nothing else has, and a glass's lie in the tails of its bands. Against 10 measured activation energies of H₂'s reaction with dangling bonds and of the H's loss, with zero-point terms, HSE06 was 0.35 eV off on average (16% of their size). That missed our marks, but beat predicting no change between like cases. The others' mean misses were: HISS 0.36 eV (17%), r²SCAN 0.39 eV (18%). At the Si and Ge of a channel, its barriers counted from H₂ in the gas were on average 0.33 eV too low (21%), and its energies to free an H atom 0.48 eV too high (18%). Some of the measured barriers count from H₂ dissolved in the oxide, which could move that first error by 0.1 eV (6%) either way. Those are all in Si, SiGe, SiC or SiO₂, and no other material's, passivant's or step's energy was checked. r²SCAN's anharmonic X–H stretches were on average 2.6% from 12 measured ones, some of them on free surfaces. That failed our check, as it did no better between like cases than predicting no change. Against 10 measured levels of dangling bonds at Si and SiC under SiO₂, HSE06 was 0.58 eV off on average (28% of the gap). That failed our check, as it did no better between like cases than predicting no change. On Si its +1/0 levels were on average 0.31 eV too low (28%), and its 0/−1 levels 0.13 eV too high (12%). On SiC those of a C adatom over a second-layer C, which may not be the measured centre, were 2.01 eV too high (62%). On the hollow site, which was tried afterwards, its +1/0 level was 0.43 eV too low (13%), and its 0/−1 level 0.92 eV too high (28%). Against 46 measured levels of main-group defects in bulk crystals, placed in the middle of such stacks' channels, HSE06 gave a value for 43, and was 0.13 eV off on average (7% of the gap). That missed our marks, but beat predicting no change between like cases. Against 24 measured levels of transition metals placed likewise, HSE06 was 0.18 eV off on average (13% of the gap). That passed our check. Against 9 measured levels in insulators, which are less surely assigned, HSE06 gave a value for 7, and was 0.54 eV off on average (8% of the insulator's calculated gap), mostly too low. That missed our marks, but beat predicting no change between like cases. Against 36 measured valence offsets at insulators, HSE06 was 0.73 eV off on average (36% of their size), mostly too low. That missed our marks, but beat predicting no change between like cases. HSE06's isotropic hyperfine couplings were a median of 22% from 9 measured ones. That missed our marks, but beat predicting no change between like cases. For Si₃N₄ on the polar faces of GaN, the HSE06 barrier for holes from amorphous Si₃N₄ into GaN, at its (0001) face, is 0.10 eV (23%) over the median of 4 laboratories' measurements, which span 1.6 eV. For Si₃N₄ on the polar faces of GaN, the HSE06 barrier for holes from GaN into amorphous Si₃N₄, at its (000-1) face, is 0.51 eV (11% of the latter layer's calculated gap) under the median of 2 laboratories' measurements. At the nitride's K centre (a dangling bond on Si with three N behind it), HSE06 had the neutral's spin on that Si, as measured, at 6 of 6 sites, and the measured negative U at 2 of 6 sites (with no value at 1). The mean of its two levels was 1.22 eV too low (27% of the gap). This is no independent check. "}, {"for": ["25%: a vacancy of N, with Al₀.₂₅Ga₀.₇₅N"], "about": "Plane-wave PAW DFT, with waves that fade out about a cutoff of 510 eV and end at 561, the one k-point (¼, ¼, ¼) and 0.01 eV of Gaussian smearing. The meta-GGA r²SCAN and the screened hybrid HSE06 each relaxed all the atoms, at a fixed lattice. The learned potential PET-MAD proposed the forms. Each defect is in its lowest held charge, and a group such as OH is whole unless a note says otherwise. A layer's band edges are calculated apart, in the same functional on a k-mesh, and lined up by the potential at its inner atoms. They are the bulk material's, and lack a thin layer's confinement, though a monolayer's are those of the lone sheet. A crystal's have r²SCAN's shift from spin–orbit coupling, which nothing else has, and a glass's lie in the tails of its bands. Against 10 measured activation energies of H₂'s reaction with dangling bonds and of the H's loss, with zero-point terms, HSE06 was 0.35 eV off on average (16% of their size). That missed our marks, but beat predicting no change between like cases. The others' mean misses were: HISS 0.36 eV (17%), r²SCAN 0.39 eV (18%). At the Si and Ge of a channel, its barriers counted from H₂ in the gas were on average 0.33 eV too low (21%), and its energies to free an H atom 0.48 eV too high (18%). Some of the measured barriers count from H₂ dissolved in the oxide, which could move that first error by 0.1 eV (6%) either way. Those are all in Si, SiGe, SiC or SiO₂, and no other material's, passivant's or step's energy was checked. r²SCAN's anharmonic X–H stretches were on average 2.6% from 12 measured ones, some of them on free surfaces. That failed our check, as it did no better between like cases than predicting no change. Against 10 measured levels of dangling bonds at Si and SiC under SiO₂, HSE06 was 0.58 eV off on average (28% of the gap). That failed our check, as it did no better between like cases than predicting no change. On Si its +1/0 levels were on average 0.31 eV too low (28%), and its 0/−1 levels 0.13 eV too high (12%). On SiC those of a C adatom over a second-layer C, which may not be the measured centre, were 2.01 eV too high (62%). On the hollow site, which was tried afterwards, its +1/0 level was 0.43 eV too low (13%), and its 0/−1 level 0.92 eV too high (28%). Against 46 measured levels of main-group defects in bulk crystals, placed in the middle of such stacks' channels, HSE06 gave a value for 43, and was 0.13 eV off on average (7% of the gap). That missed our marks, but beat predicting no change between like cases. Against 24 measured levels of transition metals placed likewise, HSE06 was 0.18 eV off on average (13% of the gap). That passed our check. Against 9 measured levels in insulators, which are less surely assigned, HSE06 gave a value for 7, and was 0.54 eV off on average (8% of the insulator's calculated gap), mostly too low. That missed our marks, but beat predicting no change between like cases. Against 36 measured valence offsets at insulators, HSE06 was 0.73 eV off on average (36% of their size), mostly too low. That missed our marks, but beat predicting no change between like cases. HSE06's isotropic hyperfine couplings were a median of 22% from 9 measured ones. That missed our marks, but beat predicting no change between like cases. For Si₃N₄ on the polar faces of Al₀.₂₅Ga₀.₇₅N, the HSE06 barrier for holes from Al₀.₂₅Ga₀.₇₅N into amorphous Si₃N₄, at its (0001) face, is 0.83 eV (19% of the latter layer's calculated gap) under one laboratory's measurement. For Si₃N₄ on the polar faces of Al₀.₂₅Ga₀.₇₅N, the HSE06 barrier for electrons from Al₀.₂₅Ga₀.₇₅N into amorphous Si₃N₄, at its (0001) face, is 0.70 eV (94%) over one laboratory's measurement. At the nitride's K centre (a dangling bond on Si with three N behind it), HSE06 had the neutral's spin on that Si, as measured, at 6 of 6 sites, and the measured negative U at 2 of 6 sites (with no value at 1). The mean of its two levels was 1.22 eV too low (27% of the gap). This is no independent check. "}], "members": [{"member": "0%: a vacancy of N, with GaN", "note": "At mid-gap HSE06 has the charge +1 when bare, and +2 with the passivant. ", "HSE06": 4.57, "r²SCAN": 4.71}, {"member": "25%: a vacancy of N, with Al₀.₂₅Ga₀.₇₅N", "note": "At mid-gap HSE06 has the charge +1 when bare, and 0 with the passivant. With the passivant: In HSE06 these atoms have left their sites in the clean stack, by up to 2.4 Å: in charge −1 and −2, F293. The energies and levels of such a charge include that rearrangement. With the passivant: In charge +1 the atoms ended in different forms in HSE06 and r²SCAN, so part of their difference is one of structure. With the passivant: In HSE06's charge +1 the defect's rebonding has left Si226 short of a bond, about 5 Å away and 4.9 Å into the amorphous Si₃N₄ from interface 2, the N face, (000-1), of Al₀.₂₅Ga₀.₇₅N under Si₃N₄. A carrier on such an atom counts as staying at the defect, but the place given and the model of the images don't follow it there. ", "HSE06": 4.76, "HISS": 5.1, "r²SCAN": 5.25}]}, {"quantity": "the energy that passivation takes up, in eV, with atoms exchanged with their elements and the Fermi level at mid-gap in the material that each member names", "methods_and_checks": [{"for": ["0%: a vacancy of N, with GaN"], "about": "Plane-wave PAW DFT, with waves that fade out about a cutoff of 510 eV and end at 561, the one k-point (¼, ¼, ¼) and 0.01 eV of Gaussian smearing. The meta-GGA r²SCAN and the screened hybrid HSE06 each relaxed all the atoms, at a fixed lattice. The learned potential PET-MAD proposed the forms. Each defect is in its lowest held charge, and a group such as OH is whole unless a note says otherwise. A layer's band edges are calculated apart, in the same functional on a k-mesh, and lined up by the potential at its inner atoms. They are the bulk material's, and lack a thin layer's confinement, though a monolayer's are those of the lone sheet. A crystal's have r²SCAN's shift from spin–orbit coupling, which nothing else has, and a glass's lie in the tails of its bands. Against 10 measured activation energies of H₂'s reaction with dangling bonds and of the H's loss, with zero-point terms, HSE06 was 0.35 eV off on average (16% of their size). That missed our marks, but beat predicting no change between like cases. The others' mean misses were: HISS 0.36 eV (17%), r²SCAN 0.39 eV (18%). At the Si and Ge of a channel, its barriers counted from H₂ in the gas were on average 0.33 eV too low (21%), and its energies to free an H atom 0.48 eV too high (18%). Some of the measured barriers count from H₂ dissolved in the oxide, which could move that first error by 0.1 eV (6%) either way. Those are all in Si, SiGe, SiC or SiO₂, and no other material's, passivant's or step's energy was checked. r²SCAN's anharmonic X–H stretches were on average 2.6% from 12 measured ones, some of them on free surfaces. That failed our check, as it did no better between like cases than predicting no change. Against 10 measured levels of dangling bonds at Si and SiC under SiO₂, HSE06 was 0.58 eV off on average (28% of the gap). That failed our check, as it did no better between like cases than predicting no change. On Si its +1/0 levels were on average 0.31 eV too low (28%), and its 0/−1 levels 0.13 eV too high (12%). On SiC those of a C adatom over a second-layer C, which may not be the measured centre, were 2.01 eV too high (62%). On the hollow site, which was tried afterwards, its +1/0 level was 0.43 eV too low (13%), and its 0/−1 level 0.92 eV too high (28%). Against 46 measured levels of main-group defects in bulk crystals, placed in the middle of such stacks' channels, HSE06 gave a value for 43, and was 0.13 eV off on average (7% of the gap). That missed our marks, but beat predicting no change between like cases. Against 24 measured levels of transition metals placed likewise, HSE06 was 0.18 eV off on average (13% of the gap). That passed our check. Against 9 measured levels in insulators, which are less surely assigned, HSE06 gave a value for 7, and was 0.54 eV off on average (8% of the insulator's calculated gap), mostly too low. That missed our marks, but beat predicting no change between like cases. Against 36 measured valence offsets at insulators, HSE06 was 0.73 eV off on average (36% of their size), mostly too low. That missed our marks, but beat predicting no change between like cases. HSE06's isotropic hyperfine couplings were a median of 22% from 9 measured ones. That missed our marks, but beat predicting no change between like cases. For Si₃N₄ on the polar faces of GaN, the HSE06 barrier for holes from amorphous Si₃N₄ into GaN, at its (0001) face, is 0.10 eV (23%) over the median of 4 laboratories' measurements, which span 1.6 eV. For Si₃N₄ on the polar faces of GaN, the HSE06 barrier for holes from GaN into amorphous Si₃N₄, at its (000-1) face, is 0.51 eV (11% of the latter layer's calculated gap) under the median of 2 laboratories' measurements. At the nitride's K centre (a dangling bond on Si with three N behind it), HSE06 had the neutral's spin on that Si, as measured, at 6 of 6 sites, and the measured negative U at 2 of 6 sites (with no value at 1). The mean of its two levels was 1.22 eV too low (27% of the gap). This is no independent check. "}, {"for": ["25%: a vacancy of N, with Al₀.₂₅Ga₀.₇₅N"], "about": "Plane-wave PAW DFT, with waves that fade out about a cutoff of 510 eV and end at 561, the one k-point (¼, ¼, ¼) and 0.01 eV of Gaussian smearing. The meta-GGA r²SCAN and the screened hybrid HSE06 each relaxed all the atoms, at a fixed lattice. The learned potential PET-MAD proposed the forms. Each defect is in its lowest held charge, and a group such as OH is whole unless a note says otherwise. A layer's band edges are calculated apart, in the same functional on a k-mesh, and lined up by the potential at its inner atoms. They are the bulk material's, and lack a thin layer's confinement, though a monolayer's are those of the lone sheet. A crystal's have r²SCAN's shift from spin–orbit coupling, which nothing else has, and a glass's lie in the tails of its bands. Against 10 measured activation energies of H₂'s reaction with dangling bonds and of the H's loss, with zero-point terms, HSE06 was 0.35 eV off on average (16% of their size). That missed our marks, but beat predicting no change between like cases. The others' mean misses were: HISS 0.36 eV (17%), r²SCAN 0.39 eV (18%). At the Si and Ge of a channel, its barriers counted from H₂ in the gas were on average 0.33 eV too low (21%), and its energies to free an H atom 0.48 eV too high (18%). Some of the measured barriers count from H₂ dissolved in the oxide, which could move that first error by 0.1 eV (6%) either way. Those are all in Si, SiGe, SiC or SiO₂, and no other material's, passivant's or step's energy was checked. r²SCAN's anharmonic X–H stretches were on average 2.6% from 12 measured ones, some of them on free surfaces. That failed our check, as it did no better between like cases than predicting no change. Against 10 measured levels of dangling bonds at Si and SiC under SiO₂, HSE06 was 0.58 eV off on average (28% of the gap). That failed our check, as it did no better between like cases than predicting no change. On Si its +1/0 levels were on average 0.31 eV too low (28%), and its 0/−1 levels 0.13 eV too high (12%). On SiC those of a C adatom over a second-layer C, which may not be the measured centre, were 2.01 eV too high (62%). On the hollow site, which was tried afterwards, its +1/0 level was 0.43 eV too low (13%), and its 0/−1 level 0.92 eV too high (28%). Against 46 measured levels of main-group defects in bulk crystals, placed in the middle of such stacks' channels, HSE06 gave a value for 43, and was 0.13 eV off on average (7% of the gap). That missed our marks, but beat predicting no change between like cases. Against 24 measured levels of transition metals placed likewise, HSE06 was 0.18 eV off on average (13% of the gap). That passed our check. Against 9 measured levels in insulators, which are less surely assigned, HSE06 gave a value for 7, and was 0.54 eV off on average (8% of the insulator's calculated gap), mostly too low. That missed our marks, but beat predicting no change between like cases. Against 36 measured valence offsets at insulators, HSE06 was 0.73 eV off on average (36% of their size), mostly too low. That missed our marks, but beat predicting no change between like cases. HSE06's isotropic hyperfine couplings were a median of 22% from 9 measured ones. That missed our marks, but beat predicting no change between like cases. For Si₃N₄ on the polar faces of Al₀.₂₅Ga₀.₇₅N, the HSE06 barrier for holes from Al₀.₂₅Ga₀.₇₅N into amorphous Si₃N₄, at its (0001) face, is 0.83 eV (19% of the latter layer's calculated gap) under one laboratory's measurement. For Si₃N₄ on the polar faces of Al₀.₂₅Ga₀.₇₅N, the HSE06 barrier for electrons from Al₀.₂₅Ga₀.₇₅N into amorphous Si₃N₄, at its (0001) face, is 0.70 eV (94%) over one laboratory's measurement. At the nitride's K centre (a dangling bond on Si with three N behind it), HSE06 had the neutral's spin on that Si, as measured, at 6 of 6 sites, and the measured negative U at 2 of 6 sites (with no value at 1). The mean of its two levels was 1.22 eV too low (27% of the gap). This is no independent check. "}], "members": [{"member": "0%: a vacancy of N, with GaN", "note": "At mid-gap HSE06 has the charge +1 when bare, and +2 with the passivant. ", "HSE06": -3.79, "r²SCAN": -3.85}, {"member": "25%: a vacancy of N, with Al₀.₂₅Ga₀.₇₅N", "note": "At mid-gap HSE06 has the charge +1 when bare, and 0 with the passivant. With the passivant: In HSE06 these atoms have left their sites in the clean stack, by up to 2.4 Å: in charge −1 and −2, F293. The energies and levels of such a charge include that rearrangement. With the passivant: In charge +1 the atoms ended in different forms in HSE06 and r²SCAN, so part of their difference is one of structure. With the passivant: In HSE06's charge +1 the defect's rebonding has left Si226 short of a bond, about 5 Å away and 4.9 Å into the amorphous Si₃N₄ from interface 2, the N face, (000-1), of Al₀.₂₅Ga₀.₇₅N under Si₃N₄. A carrier on such an atom counts as staying at the defect, but the place given and the model of the images don't follow it there. ", "HSE06": -3.98, "HISS": -4.45, "r²SCAN": -4.4}]}, {"quantity": "the level +2/0 with the passivant, in eV over the valence edge of the material that each member names", "methods_and_checks": [{"for": ["0%: a vacancy of N, with GaN"], "about": "Plane-wave PAW DFT, with waves that fade out about a cutoff of 510 eV and end at 561, the one k-point (¼, ¼, ¼) and 0.01 eV of Gaussian smearing. The meta-GGA r²SCAN and the screened hybrid HSE06 each relaxed all the atoms, at a fixed lattice. The learned potential PET-MAD proposed the forms. Each defect is in its lowest held charge, and a group such as OH is whole unless a note says otherwise. A layer's band edges are calculated apart, in the same functional on a k-mesh, and lined up by the potential at its inner atoms. They are the bulk material's, and lack a thin layer's confinement, though a monolayer's are those of the lone sheet. A crystal's have r²SCAN's shift from spin–orbit coupling, which nothing else has, and a glass's lie in the tails of its bands. Against 10 measured activation energies of H₂'s reaction with dangling bonds and of the H's loss, with zero-point terms, HSE06 was 0.35 eV off on average (16% of their size). That missed our marks, but beat predicting no change between like cases. The others' mean misses were: HISS 0.36 eV (17%), r²SCAN 0.39 eV (18%). At the Si and Ge of a channel, its barriers counted from H₂ in the gas were on average 0.33 eV too low (21%), and its energies to free an H atom 0.48 eV too high (18%). Some of the measured barriers count from H₂ dissolved in the oxide, which could move that first error by 0.1 eV (6%) either way. Those are all in Si, SiGe, SiC or SiO₂, and no other material's, passivant's or step's energy was checked. r²SCAN's anharmonic X–H stretches were on average 2.6% from 12 measured ones, some of them on free surfaces. That failed our check, as it did no better between like cases than predicting no change. Against 10 measured levels of dangling bonds at Si and SiC under SiO₂, HSE06 was 0.58 eV off on average (28% of the gap). That failed our check, as it did no better between like cases than predicting no change. On Si its +1/0 levels were on average 0.31 eV too low (28%), and its 0/−1 levels 0.13 eV too high (12%). On SiC those of a C adatom over a second-layer C, which may not be the measured centre, were 2.01 eV too high (62%). On the hollow site, which was tried afterwards, its +1/0 level was 0.43 eV too low (13%), and its 0/−1 level 0.92 eV too high (28%). Against 46 measured levels of main-group defects in bulk crystals, placed in the middle of such stacks' channels, HSE06 gave a value for 43, and was 0.13 eV off on average (7% of the gap). That missed our marks, but beat predicting no change between like cases. Against 24 measured levels of transition metals placed likewise, HSE06 was 0.18 eV off on average (13% of the gap). That passed our check. Against 9 measured levels in insulators, which are less surely assigned, HSE06 gave a value for 7, and was 0.54 eV off on average (8% of the insulator's calculated gap), mostly too low. That missed our marks, but beat predicting no change between like cases. Against 36 measured valence offsets at insulators, HSE06 was 0.73 eV off on average (36% of their size), mostly too low. That missed our marks, but beat predicting no change between like cases. HSE06's isotropic hyperfine couplings were a median of 22% from 9 measured ones. That missed our marks, but beat predicting no change between like cases. For Si₃N₄ on the polar faces of GaN, the HSE06 barrier for holes from amorphous Si₃N₄ into GaN, at its (0001) face, is 0.10 eV (23%) over the median of 4 laboratories' measurements, which span 1.6 eV. For Si₃N₄ on the polar faces of GaN, the HSE06 barrier for holes from GaN into amorphous Si₃N₄, at its (000-1) face, is 0.51 eV (11% of the latter layer's calculated gap) under the median of 2 laboratories' measurements. At the nitride's K centre (a dangling bond on Si with three N behind it), HSE06 had the neutral's spin on that Si, as measured, at 6 of 6 sites, and the measured negative U at 2 of 6 sites (with no value at 1). The mean of its two levels was 1.22 eV too low (27% of the gap). This is no independent check. "}, {"for": ["25%: a vacancy of N, with Al₀.₂₅Ga₀.₇₅N"], "about": "Plane-wave PAW DFT, with waves that fade out about a cutoff of 510 eV and end at 561, the one k-point (¼, ¼, ¼) and 0.01 eV of Gaussian smearing. The meta-GGA r²SCAN and the screened hybrid HSE06 each relaxed all the atoms, at a fixed lattice. The learned potential PET-MAD proposed the forms. Each defect is in its lowest held charge, and a group such as OH is whole unless a note says otherwise. A layer's band edges are calculated apart, in the same functional on a k-mesh, and lined up by the potential at its inner atoms. They are the bulk material's, and lack a thin layer's confinement, though a monolayer's are those of the lone sheet. A crystal's have r²SCAN's shift from spin–orbit coupling, which nothing else has, and a glass's lie in the tails of its bands. Against 10 measured activation energies of H₂'s reaction with dangling bonds and of the H's loss, with zero-point terms, HSE06 was 0.35 eV off on average (16% of their size). That missed our marks, but beat predicting no change between like cases. The others' mean misses were: HISS 0.36 eV (17%), r²SCAN 0.39 eV (18%). At the Si and Ge of a channel, its barriers counted from H₂ in the gas were on average 0.33 eV too low (21%), and its energies to free an H atom 0.48 eV too high (18%). Some of the measured barriers count from H₂ dissolved in the oxide, which could move that first error by 0.1 eV (6%) either way. Those are all in Si, SiGe, SiC or SiO₂, and no other material's, passivant's or step's energy was checked. r²SCAN's anharmonic X–H stretches were on average 2.6% from 12 measured ones, some of them on free surfaces. That failed our check, as it did no better between like cases than predicting no change. Against 10 measured levels of dangling bonds at Si and SiC under SiO₂, HSE06 was 0.58 eV off on average (28% of the gap). That failed our check, as it did no better between like cases than predicting no change. On Si its +1/0 levels were on average 0.31 eV too low (28%), and its 0/−1 levels 0.13 eV too high (12%). On SiC those of a C adatom over a second-layer C, which may not be the measured centre, were 2.01 eV too high (62%). On the hollow site, which was tried afterwards, its +1/0 level was 0.43 eV too low (13%), and its 0/−1 level 0.92 eV too high (28%). Against 46 measured levels of main-group defects in bulk crystals, placed in the middle of such stacks' channels, HSE06 gave a value for 43, and was 0.13 eV off on average (7% of the gap). That missed our marks, but beat predicting no change between like cases. Against 24 measured levels of transition metals placed likewise, HSE06 was 0.18 eV off on average (13% of the gap). That passed our check. Against 9 measured levels in insulators, which are less surely assigned, HSE06 gave a value for 7, and was 0.54 eV off on average (8% of the insulator's calculated gap), mostly too low. That missed our marks, but beat predicting no change between like cases. Against 36 measured valence offsets at insulators, HSE06 was 0.73 eV off on average (36% of their size), mostly too low. That missed our marks, but beat predicting no change between like cases. HSE06's isotropic hyperfine couplings were a median of 22% from 9 measured ones. That missed our marks, but beat predicting no change between like cases. For Si₃N₄ on the polar faces of Al₀.₂₅Ga₀.₇₅N, the HSE06 barrier for holes from Al₀.₂₅Ga₀.₇₅N into amorphous Si₃N₄, at its (0001) face, is 0.83 eV (19% of the latter layer's calculated gap) under one laboratory's measurement. For Si₃N₄ on the polar faces of Al₀.₂₅Ga₀.₇₅N, the HSE06 barrier for electrons from Al₀.₂₅Ga₀.₇₅N into amorphous Si₃N₄, at its (0001) face, is 0.70 eV (94%) over one laboratory's measurement. At the nitride's K centre (a dangling bond on Si with three N behind it), HSE06 had the neutral's spin on that Si, as measured, at 6 of 6 sites, and the measured negative U at 2 of 6 sites (with no value at 1). The mean of its two levels was 1.22 eV too low (27% of the gap). This is no independent check. "}], "members": [{"member": "0%: a vacancy of N, with GaN", "HSE06": 1.83, "HISS": 2.19, "TASK": 1.55, "r²SCAN": 1.26}, {"member": "25%: a vacancy of N, with Al₀.₂₅Ga₀.₇₅N", "note": "With the passivant: In HSE06 these atoms have left their sites in the clean stack, by up to 2.4 Å: in charge −1 and −2, F293. The energies and levels of such a charge include that rearrangement. With the passivant: In charge +1 the atoms ended in different forms in HSE06 and r²SCAN, so part of their difference is one of structure. With the passivant: In HSE06's charge +1 the defect's rebonding has left Si226 short of a bond, about 5 Å away and 4.9 Å into the amorphous Si₃N₄ from interface 2, the N face, (000-1), of Al₀.₂₅Ga₀.₇₅N under Si₃N₄. A carrier on such an atom counts as staying at the defect, but the place given and the model of the images don't follow it there. ", "HSE06": 1.52, "HISS": 1.81, "TASK": 1.17, "r²SCAN": 0.96}], "agreement": {"margin": 0.05, "HISS against HSE06": {"on_each_member's_sign": {"agree": 2, "disagree": 0}, "on_each_pair's_order": {"agree": 1, "disagree": 0}, "mean_difference": 0.325, "mean_absolute_difference_as_percent_of_the_mean_size": 19.4, "mean_absolute_difference_in_changes_between_members_as_percent_of_their_mean_size": 22.6}, "TASK against HSE06": {"on_each_member's_sign": {"agree": 2, "disagree": 0}, "on_each_pair's_order": {"agree": 1, "disagree": 0}, "mean_difference": -0.315, "mean_absolute_difference_as_percent_of_the_mean_size": 18.8, "mean_absolute_difference_in_changes_between_members_as_percent_of_their_mean_size": 22.6}, "r²SCAN against HSE06": {"on_each_member's_sign": {"agree": 2, "disagree": 0}, "on_each_pair's_order": {"agree": 1, "disagree": 0}, "mean_difference": -0.565, "mean_absolute_difference_as_percent_of_the_mean_size": 33.7, "mean_absolute_difference_in_changes_between_members_as_percent_of_their_mean_size": 3.2}}}]}